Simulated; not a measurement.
{"formula": "Ag2CdSiTe2Se2", "space_group": "C2", "property": "quasiparticle band gap", "method": {"name": "G₀W₀ from r²SCAN with the DFT code's correction for the incomplete basis, without phonons or spin–orbit coupling, but for the values that name the coupling", "program": "The DFT code, with the basis correction from", "known_error": "In our tests on 29 compounds of Ag, G₀W₀ from r²SCAN with the basis correction and the self-energy's diagonal alone missed 16 measured band gaps by 0.2 eV on average (by 7% in the median) and by 0.4 at worst, and was too wide in 4 and too narrow in 12. It lay from 0.27 eV below to 0.70 eV above the 13 measured optical gaps, which excitons can lower, and differed from them by 9% in the median. Spin–orbit coupling was included in those tests."}, "notes": ["For the gap with spin–orbit coupling, each band edge is moved as the coupling moves it in r²SCAN.", "Coordinates of k are in the reciprocal axes of the conventional cell."], "caution": "Some of these results are doubtful; see the notes after them.", "structure": {"cell": {"a": 13.541, "b": 6.044, "c": 6.004, "beta": 114.75}, "sites": [["Ag", "4c", 0.2487, 0, 0.2842], ["Cd", "2a", 0, 0.533, 0], ["Si", "2b", 0, 0.051, 0.5], ["Te", "4c", 0.1277, 0.8039, 0.8387], ["Se", "4c", 0.1102, 0.253, 0.3738]], "relaxed_in": "r²SCAN+rVV10", "starting_structure": "a calculated one from the Open Quantum Materials Database"}, "values": {"band_gap_eV": 1.52, "gap_type": "direct, or nearly so", "valence_top_at": "Γ", "conduction_bottom_at": "Γ", "least_direct_gap_eV": 1.52, "numerical_error_eV": 0.25, "quasiparticle_weight_at_valence_top": 0.76, "quasiparticle_weight_at_conduction_bottom": 0.79, "gap_between_the_same_states_in_r²SCAN_eV": 0.86, "gap_between_the_same_states_with_bare_exchange_eV": 6.6, "band_gap_with_spin_orbit_eV": 1.4, "gap_type_with_spin_orbit": "direct", "least_direct_gap_with_spin_orbit_eV": 1.4}, "ground_state": {"method": "r²SCAN+rVV10", "program": "dft", "energy_above_hull_meV_per_atom": 60, "band_gap_eV": 0.81, "band_gap_with_spin_orbit_eV": 0.7, "magnetic_order": "none"}, "notes_on_the_results": {"notes": ["G₀W₀ starts from r²SCAN without rVV10, whose gap on this structure is 0.84 eV.", "Other k-points, in another valley or along a flat band, lie so near an edge in energy that whether the gap is direct is too close to tell. Taken at face value, the valence band is about as high at a point near k = (0, 0.46, 0.48) as at Γ.", "In r²SCAN+rVV10 the valence-band top is at a point near k = (0, 0.46, 0.48), where G₀W₀'s band is too near its own top to tell which is higher.", "On 72 k-points, with the screening and the empty bands cut off at 100 eV, G₀W₀'s gap is an unconverged 1.30 eV between the final edge states. Extrapolating the mesh, from 32 and 72 points, changes that by +0.04 eV. The DFT code's own correction for the incomplete basis, taken from two further runs on that finer mesh, one without it and one with it and with the program's own choice of bands and screening cutoff, changes it by +0.18 eV. The numerical error is about ±0.25 eV, mostly from the basis. The basis's share of that error isn't measured for this crystal, but is taken as 40% of the correction, and at least 0.25 eV.", "The compact d levels of Ag converge very slowly with the basis in GW, so where they form a band edge, the gap rests on the DFT code's correction for that basis, and may be off by a few tenths of an eV.", "As is usual, this G₀W₀ takes only the self-energy's diagonal, and linearises the quasiparticle equation. The weights Z are from the runs without the basis correction.", "The DFT code gives the quasiparticle levels and their correction for the basis, and our own scripts extrapolate them in k-points and interpolate them onto a denser mesh of k-points."]}, "run_times": {"this_property": ["G₀W₀@r²SCAN quasiparticle energies with their ground state (8 atoms, 16 k-points, 570 bands, 100 eV screening cutoff): 63 s on 4 vCPUs (AMD EPYC).", "G₀W₀@r²SCAN quasiparticle energies with their ground state (8 atoms, 32 k-points, 570 bands, 100 eV screening cutoff): 29 s on 16 vCPUs (AMD EPYC).", "G₀W₀@r²SCAN quasiparticle energies with their ground state (8 atoms, 72 k-points, 570 bands, 100 eV screening cutoff): 63 s on 60 vCPUs (AMD EPYC).", "r²SCAN+rVV10 single point with band energies, 3 runs (8 atoms, 96 k-points): from 9 s (bands at 10 k-points) to 17 s (bands at 21 k-points) on 4 vCPUs, summing to 39 s.", "G₀W₀@r²SCAN quasiparticle energies without the basis correction, with their ground state (8 atoms, 72 k-points, 570 bands, 100 eV screening cutoff): 3.5 min on 4 vCPUs (Intel Xeon).", "G₀W₀@r²SCAN quasiparticle energies with the basis correction, with their ground state (8 atoms, 72 k-points, 356 bands, 100 eV screening cutoff): 2.9 min on 4 vCPUs (Intel Xeon).", "r²SCAN single point, 2 runs (8 atoms): 10 s (48 k-points) and 22 s (200 k-points) on 4 vCPUs.", "r²SCAN single point with band energies, 4 runs (8 atoms, 96 k-points): from 16 s (bands at 17 k-points) to 44 s (bands at 180 k-points) on 4 vCPUs, summing to 1.9 min.", "r²SCAN+SOC single point with band energies (8 atoms, 75 k-points, with a search for the band edges over many further k-points): 31 s on 16 vCPUs (Intel Xeon).", "Together these used 2.0 vCPU-hours."]}}